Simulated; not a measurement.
{"formula": "C8H18BBr2NO2", "space_group": "P-1", "property": "band gap", "method": {"name": "HSE06, without phonons or spin–orbit coupling, but for the values that name the coupling", "program": "dft", "known_error": "In our tests on crystals of molecules or rare-gas atoms, HSE06's gap was 2 to 4.6 eV narrower than our G₀W₀'s and 3.8 narrower than one measured band gap, though 0.3 above one edge of absorption."}, "notes": ["HSE06's band edges were sought on its k-mesh, at points where the ground state's bands lie at or near their edges, and where its own levels pointed to a narrower gap. So a place that symmetry doesn't fix is usually taken from those bands, and is only rough.", "Coordinates of k are in the reciprocal axes of the conventional cell."], "values": {"band_gap_eV": 5.75, "gap_type": "indirect, but nearly direct", "valence_top_at": "zone-boundary point k = (0.5, −0.5, 0)", "conduction_bottom_at": "near k = (−0.26, 0.1, 0.55)", "least_direct_gap_eV": 5.77, "least_direct_gap_at": "zone-boundary point k = (0.5, 0, −0.5)", "band_gap_with_spin_orbit_eV": 5.73}, "structure": {"cell": {"a": 6.763, "b": 9.392, "c": 10.38, "alpha": 103.44, "beta": 101.34, "gamma": 99.28}, "sites": [["C", "2i", 0.0787, 0.1123, 0.3834], ["C", "2i", 0.0566, 0.6991, 0.7293], ["C", "2i", 0.1188, 0.2199, 0.2974], ["C", "2i", 0.2635, 0.0464, 0.7], ["C", "2i", 0.2473, 0.6202, 0.0916], ["C", "2i", 0.2787, 0.8876, 0.1388], ["C", "2i", 0.3248, 0.331, 0.3656], ["C", "2i", 0.3269, 0.7711, 0.3256], ["H", "2i", -0.017, 0.8384, 0.5312], ["H", "2i", 0.0232, 0.6243, 0.7924], ["H", "2i", 0.0749, 0.6308, 0.6331], ["H", "2i", 0.0851, 0.6136, 0.0923], ["H", "2i", 0.1304, 0.1521, 0.1989], ["H", "2i", 0.1161, 0.8697, 0.1399], ["H", "2i", 0.1616, 0.7598, 0.3163], ["H", "2i", 0.2047, 0.7764, 0.7813], ["H", "2i", 0.2198, 0.0774, 0.4222], ["H", "2i", 0.3207, 0.4006, 0.465], ["H", "2i", 0.2695, 0.6151, -0.0101], ["H", "2i", 0.2964, 0.8806, 0.0359], ["H", "2i", 0.3023, 0.5293, 0.1256], ["H", "2i", 0.3596, 0.405, 0.3022], ["H", "2i", 0.3628, 0.9957, 0.2073], ["H", "2i", 0.3784, 0.6783, 0.3581], ["H", "2i", 0.4109, 0.877, 0.3974], ["H", "2i", 0.4522, 0.2734, 0.3809], ["B", "2i", 0.3915, 0.2063, 0.8052], ["O", "2i", 0.0624, 0.026, 0.6998], ["O", "2i", 0.3328, 0.954, 0.6289], ["N", "2i", 0.3664, 0.7671, 0.1874], ["Br", "2i", 0.2778, 0.3742, 0.7442], ["Br", "2i", 0.346, 0.2098, 0.9945]], "relaxed_in": "r²SCAN+rVV10", "starting_structure": "a measured one from the Crystallography Open Database"}, "ground_state": {"method": "r²SCAN+rVV10", "program": "dft", "energy_above_hull_meV_per_atom": 169, "band_gap_eV": 4.6, "magnetic_order": "none"}, "notes_on_the_results": {"notes": ["The gap with spin–orbit coupling is HSE06's, less the 0.02 eV that the coupling takes from the gap in r²SCAN on this structure.", "The remaining notes are on the crystal's structure and ground state.", "Its volume ends 7% smaller than in the measured structure from which it began. The calculation leaves out thermal and zero-point expansion."]}, "run_times": {"this_property": ["HSE06 single point with band energies (64 atoms, 12 k-points, bands at 8 k-points): 19 s on 32 vCPUs (AMD EPYC).", "r²SCAN single point, 2 runs (64 atoms): 11 s (16 k-points) and 24 s (72 k-points) on 16 vCPUs.", "r²SCAN single point with band energies, 3 runs (64 atoms, 16 k-points): from 16 s (bands at 15 k-points) to 36 s (bands at 82 k-points) on 16 vCPUs (Intel Xeon), summing to 75 s.", "r²SCAN+SOC single point with band energies (64 atoms, 16 k-points, with a search for the band edges over many further k-points): 41 s on 16 vCPUs (Intel Xeon).", "Together these used 50 vCPU-minutes.", "Of these, the runs added for a study of the band edges with spin–orbit coupling (methods run: r²SCAN, r²SCAN+SOC) used 40 vCPU-minutes.", "A calculation may also rest on runs that weren't added for it."]}}